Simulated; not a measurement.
{"formula": "CaAuGa", "space_group": "P-6m2", "property": "optical response and colour of a metal", "method": {"name": "r²SCAN", "program": "dft", "known_error": "In our tests on 21 metals, its reflectance near 633 nm missed the measured one by 4 percentage points in the median, but by 19 to 28 in copper, TiN and AuAl₂, and in an earlier test by 38 in VN."}, "notes": ["The spectrum is that of independent particles, without local fields or spin–orbit coupling. The free electrons' damping isn't calculated, but taken as 0.1 eV. The transitions between bands are smeared by 0.1 eV, and their lifetimes, which would smooth peaks and dips, are left out.", "r²SCAN puts the filled d bands of Au too high, so any transitions from them begin too low, in a true metal by some tenths of an eV.", "The lowest plasmon is taken as the first energy at which ε₁ rises through zero with an ε₂ under 2, or under 5 if that zero is sharp. The strongest peak of energy loss can lie far higher."], "caution": "The crystal's structure or ground state is in some doubt; see the notes after the results.", "values": {"unscreened_plasma_energy_of_free_electrons_eV": 5.82, "polarisation_of_plasmon_and_onset": "none, as they are those of the mean ε", "lowest_plasmon_eV": 3.81, "interband_onset_eV": null, "width_of_clear_window_above_plasmon_eV": 0.0, "reflectance_percent": {"450 nm": 56, "550 nm": 52, "633 nm": 73, "650 nm": 73}, "permittivity_at_633_nm": {"ε1": -13, "ε2": 17}, "dip_in_reflectance": {"wavelength_nm": 530, "reflectance_percent": 49}, "interband_ε2": {"0.5 eV": 24, "0.75 eV": 7.2, "1 eV": 12, "1.25 eV": 23, "1.5 eV": 20, "2 eV": 14, "3 eV": 4.2, "5 eV": 7.0}, "plasmonic_quality_−ε1/ε2_at_633_nm": 0.81, "colour_CIELAB": {"L*": 81, "a*": 14, "b*": 3, "C*": 14}, "sunlight_absorbed_by_an_opaque_piece_percent": 32, "daylight_through_a_10_nm_film_percent": 48, "width_of_hyperbolic_range_eV": 0.07, "absorption_of_a_small_sphere_in_water_um2_per_um3": {"400 to 700 nm": 27, "700 to 1350 nm": 5.0}, "mean_interband_ε2_from_800_to_2500_nm": 16}, "structure": {"cell": {"a": 4.509, "c": 3.72}, "sites": [["Ca", "1a", 0, 0, 0], ["Au", "1d", "1/3", "2/3", 0.5], ["Ga", "1f", "2/3", "1/3", 0.5]], "relaxed_in": "r²SCAN", "starting_structure": "a calculated one from the Alexandria database"}, "ground_state": {"method": "r²SCAN", "program": "dft", "energy_above_hull_meV_per_atom": 30, "magnetic_order": "none"}, "notes_on_the_results": {"notes": ["A reflectance is a flat surface's at normal incidence, and the colour is that of its mirror reflection in daylight. They and ε are means over polarisations. The film is free-standing, and the sunlight is AM1.5G. The sphere is far smaller than the wavelength, and a value for a range is a mean over photon energy. The dip is the lowest clear local minimum from 390 to 750 nm, and its place is only rough.", "The crystal is so anisotropic that the film is calculated from the whole tensor of ε, and not from its mean. The film's value is the daylight that passes through flat grains which are much wider than the wavelength, averaged over all their orientations, for unpolarised light that falls face on. A single crystal 10 nm thick would pass 27 to 54%, depending on its orientation. A film whose grains are far smaller than its thickness would pass 42%, by Bruggeman's effective medium. We haven't tested either model of the grains against a measured film, and grains of a size between them can give a value outside both.", "The free electrons' plasma energy is 5.82 eV (5.8 across c and 5.9 along c). The mean ε₁ first rises through zero at 3.23 eV, but with an ε₂ of 4.5 that is too damped to count as a plasmon. With such a loss a zero counts only if its width is under a fifth of its energy, and this one's width is 0.82 eV. The lowest zero that is sharp, or has little loss, is the plasmon at 3.81 eV. By axis, the lowest plasmons are: 3.66 eV (a zero at 1.01 eV is too damped) across c and 2.24 eV along c.", "Up to 8 eV, the mean ε₂ of the transitions between bands has local peaks of 24 at 1.3 eV, 6.7 at 3.4 eV and 7.6 at 4.5 eV. It is already over 1 at 0.3 eV, the lowest energy that is looked at, so no onset is given. It is over 1 at the plasmon, so no clear window, in which it would stay under 1, opens there.", "Between 0.5 and 5 eV, a small sphere of it in water absorbs with its most prominent peak at 3.33 eV, where its cross-section for each volume is 109 μm² per μm³ and ε is −3.1 + 2.2i for the polarisation that absorbs most. The sphere's plasmon needs ε₁ near −3.5 and a small ε₂.", "From 3.14 eV to 3.21 eV the crystal is hyperbolic: ε₁ is negative for one polarisation and positive for another, and in both larger in size than ε₂. The loss matters least at 3.20 eV, where ε is −4.4 + 2.7i across c and 7.5 + 7.2i along c. Its lower end is set by the positive ε₁, and just beyond it ε is 6.1 + 6.1i along c. Its upper end is set by the positive ε₁, and just beyond it ε is 7.9 + 7.9i along c.", "The remaining notes are on the crystal's structure and ground state.", "The crystal lies 30 meV per atom above another structure of this formula, one built by analogy with a form of AcAuGa, in space group Imm2.", "Another structure of this formula, a measured one (COD 1510615) in space group Pnma, lies 23 meV per atom below the crystal."]}, "run_times": {"this_property": ["r²SCAN single point with independent-particle optics (3 atoms, 1,200 k-points, 47 bands, k·p interpolation between the k-points): 39 s on 4 vCPUs (Intel Xeon)."]}}